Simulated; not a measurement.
{"formula": "Sr3In2O5F2", "space_group": "I4/mmm", "property": "electric field gradients and quadrupole couplings", "method": {"name": "r²SCAN", "program": "dft", "known_error": "In our tests on 74 crystals, 83 quadrupole couplings of various elements lay typically 10% from the measured ones, and within 25% four times in five, though small ones can be far off."}, "notes": ["The gradients are for atoms at rest. Vzz is the tensor's principal value of largest size. A coupling is the size of eQVzz/h, for the isotope's tabulated quadrupole moment Q (Stone, IAEA, INDC(NDS)-0833, 2021). A site's number counts its element's sites in the structure's order.", "Spin–orbit coupling is left out, which can move the gradients at and beside In. In our tests it moved some heavy elements' by next to nothing, and Bi's in Bi₂Se₃ by over half.", "The remaining notes are on the crystal's structure and ground state.", "The gap of an oxide of Zn, Cd, In or tetravalent Sn in r²SCAN is often half the real one."], "structure": {"cell": {"a": 4.146, "c": 21.569}, "sites": [["Sr", "2a", 0, 0, 0], ["Sr", "4e", 0, 0, 0.1762], ["In", "4e", 0, 0, 0.4036], ["O", "2b", 0, 0, 0.5], ["O", "8g", 0, 0.5, 0.1089], ["F", "4e", 0, 0, 0.2893]], "relaxed_in": "r²SCAN", "starting_structure": "a guess, made by putting other elements into a known structure and scaling its cell"}, "values": {"sites": {"Sr1": {"Vzz_1e21_V_per_m2": 2.66, "asymmetry": 0.0, "isotope": "87Sr", "quadrupole_coupling_size_MHz": 19.6, "highest_NQR_line_MHz": 3.27}, "Sr2": {"Vzz_1e21_V_per_m2": -5.6, "asymmetry": 0.0, "isotope": "87Sr", "quadrupole_coupling_size_MHz": 41.3, "highest_NQR_line_MHz": 6.89}, "In": {"Vzz_1e21_V_per_m2": 11.0, "asymmetry": 0.0, "Vzz_axis": "along c (towards a neighbouring O)", "isotope": "115In", "quadrupole_coupling_size_MHz": 204, "highest_NQR_line_MHz": 34.1}, "O1": {"Vzz_1e21_V_per_m2": 5.01, "asymmetry": 0.0, "isotope": "17O", "quadrupole_coupling_size_MHz": 3.1, "highest_NQR_line_MHz": 0.93}, "O2": {"Vzz_1e21_V_per_m2": 6.27, "asymmetry": 0.31, "isotope": "17O", "quadrupole_coupling_size_MHz": 3.88, "highest_NQR_line_MHz": 1.14}, "F": {"Vzz_1e21_V_per_m2": 0.7, "asymmetry": 0.0}}}, "ground_state": {"method": "r²SCAN", "program": "dft", "energy_above_hull_meV_per_atom": 108, "magnetic_order": "none"}, "notes_on_the_results": {"notes": ["By Löwdin's projections, In's p orbital along the axis of Vzz holds 0.40 electrons, and the two across it 0.43 each on average. These counts move charge from anions to cations, so they compare only between sites with like neighbours, and to about 0.03 electron. In our tests an imbalance of under 0.2 electron followed the gradient poorly."]}, "run_times": {"this_property": ["r²SCAN single point with electric field gradients (12 atoms, 243 k-points): 11 s on 4 vCPUs (AMD EPYC).", "r²SCAN single point (12 atoms, 243 k-points): 13 s on 4 vCPUs (AMD EPYC).", "Together these used 96 vCPU-seconds."]}}